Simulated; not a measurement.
{"material": "amorphous SiO₂/largely crystalline HfO₂ with an oxide layer of 75% Li and 25% Th", "family": "dipole layers between amorphous silica and largely crystalline hafnia", "design": {"dopant": "Th", "codopant": "Li", "share": 75}, "added_cations_1e14_per_cm2": {"Li": 5.44, "Th": 1.81}, "method": "Learned potentials made this structure. NEP89 quenched the two films, and PET-MAD relaxed them, and then, with every mass set to 25 u, melted the middle of the stack at 5000 K, held it at 3200 K for 4.5 ps, cooled it to 1400 K in 9 ps and then to 100 K, and relaxed it. r²SCAN at 500 eV (PAW, Γ point, dipole correction) then relaxed it for up to 12 steps, towards 0.12 eV/Å. Atoms tagged 0 stayed where the potentials put them, and those tagged 2 moved as one body. The undoped stacks' and crystalline oxides' values were calculated beforehand in the DFT code, with the same PAW files. A threshold shift is the vacuum step of a blank, which is the same stack with a layer of HfO₂, less this stack's.", "check_against_measurements": "This method missed its check: for six elements, differences between mean shifts were 0.32 V off, where 0.25 was allowed and predicting no change gives 0.44. That supports a large change's direction, and not its size. The other quantities are unchecked. No measured shift was compared for Li. No measured shift was compared for Th.", "limits": "There is no silicon channel, gate metal or fixed charge, and the layer was put at the interface by hand. The potentials have no explicit long-range electrostatics. PET-MAD's energies favour large dipoles more than r²SCAN's do, so it probably exaggerates differences between layers. The slab's free faces can set its gap. The melt's height is fixed by an assumed volume for each oxide, which the added thickness mostly repeats.", "note": "This is one small glass. Its step scatters from glass to glass by 0.6 to 1.2 V, depending on the layer, so only the mean of many is a prediction. A state's shares are as the DFT code divides it among the atoms, and another division would give other shares.", "zero_of_the_shifts": "The blank only adds HfO₂ to HfO₂, which should shift nothing, yet its vacuum step lies 0.26 ± 0.05 V from that of the stack with no layer, for an unknown cause. So the zero of these shifts is unsure by about that much, and those from the blank were mostly more negative than the measured ones.", "threshold_shift_of_all_cells_V": {"mean": -0.895, "standard_error": 0.072, "cells": 128, "mean_from_the_stack_with_no_layer": -0.631}, "r2SCAN": {"vacuum_step_hafnia_less_silica_eV": -1.84, "slab_gap_eV": 3.141, "highest_filled_state_shares": {"O": 0.93, "Si": 0.04, "Hf": 0.0, "Li": 0.03, "Th": 0.0}, "lowest_empty_state_shares": {"O": 0.46, "Si": 0.03, "Hf": 0.13, "Li": 0.05, "Th": 0.33}, "threshold_shift_V": 0.16, "largest_force_left_eV_per_angstrom": 0.116, "dopants": {"Li": {"effective_coordination_number": 2.42, "oxygen_bond_angstrom": 1.918, "share_of_its_oxygens_on_Si": 0.71, "share_of_its_oxygens_on_Hf": 0.36}, "Th": {"effective_coordination_number": 5.62, "oxygen_bond_angstrom": 2.339, "share_of_its_oxygens_on_Si": 0.42, "share_of_its_oxygens_on_Hf": 0.58}}, "Si_O_Si_bridges": 43, "oxygens_on_one_Si": 10, "O_O_bonds": 0}, "structure_from_the_learned_potentials": {"cell_angstrom": [10.5, 10.5, 28.0], "elements": "O O Si O O Si O Si Si O O O Si O O O O O O O O O O Si O O O O O Si Si O Si Si O O O O Si O O O O Si Si O Si Si Si O O Si Si O Si O O O Si O O O Si O Si O O Si O O O Si O O Hf O O O Hf O Hf O O O O O O Hf O O Hf O O O O O Hf O Hf O Hf O Hf O Hf Hf O Hf Hf Hf O Hf O O Hf O O Hf O Hf O Hf O O O O O O O O Hf Hf O Hf O O O O Hf O Hf O O O O O O Li O O O O Li Th Th Li Li Li Li", "tags": "101110010000011110111100011001100101111000100010100000101101001000011010121221211211122112111121122211222212222121212122112212211112111222211212111111111111111", "positions_angstrom": [[4.868, 6.963, 13.775], [4.267, 9.809, 8.718], [2.658, 3.104, 10.448], [1.695, 2.829, 11.741], [3.566, 1.754, 10.178], [1.011, 0.326, 6.67], [6.202, 9.382, 6.797], [6.926, 0.081, 11.508], [4.406, 6.244, 7.139], [1.91, 1.123, 5.569], [3.037, 5.492, 7.53], [6.726, 3.792, 5.11], [10.164, 8.204, 6.558], [1.243, 6.509, 9.764], [10.416, 0.608, 15.143], [3.057, 0.315, 15.886], [8.668, 3.82, 11.339], [7.624, 4.59, 7.528], [2.745, 9.809, 10.838], [8.872, 5.909, 13.18], [2.218, 3.88, 14.082], [5.357, 10.408, 11.026], [8.337, 10.475, 7.788], [10.288, 6.881, 9.099], [7.386, 8.302, 8.836], [1.772, 3.668, 9.212], [6.735, 7.309, 11.282], [5.408, 3.419, 7.391], [9.9, 5.67, 8.093], [2.302, 8.699, 11.982], [6.882, 9.642, 14.502], [10.489, 1.35, 7.376], [3.357, 1.663, 6.096], [2.204, 5.923, 10.942], [8.288, 2.269, 6.456], [1.164, 5.442, 12.122], [3.283, 4.67, 10.81], [10.221, 3.591, 13.387], [7.77, 8.041, 10.376], [9.252, 4.658, 5.606], [2.946, 2.609, 7.377], [0.332, 9.541, 5.945], [3.033, 8.973, 13.397], [2.288, 4.052, 7.705], [7.985, 3.82, 6.138], [8.599, 2.178, 9.092], [7.82, 2.847, 10.357], [4.647, 9.438, 7.177], [4.004, 0.115, 10.113], [0.233, 6.815, 5.923], [1.908, 10.267, 7.895], [6.268, 4.406, 8.381], [8.918, 1.454, 7.694], [4.84, 5.424, 5.773], [1.198, 3.961, 12.84], [10.433, 8.205, 8.172], [3.006, 7.247, 11.462], [6.556, 3.747, 9.812], [7.622, 9.087, 7.451], [9.261, 7.225, 10.315], [4.16, 0.255, 6.324], [5.475, 5.844, 8.348], [8.772, 4.32, 12.917], [4.175, 7.852, 6.93], [10.364, 5.351, 6.561], [8.543, 8.26, 6.398], [1.026, 4.237, 6.704], [4.238, 8.36, 14.333], [3.544, 8.069, 15.759], [4.233, 2.712, 5.18], [7.262, 1.631, 11.242], [5.255, 3.833, 5.795], [8.444, 2.643, 17.02], [6.739, 0.709, 22.83], [7.064, 2.437, 18.722], [6.742, 4.209, 22.84], [1.488, 0.707, 22.831], [0.687, 9.003, 17.068], [2.784, 9.45, 22.462], [0.577, 2.701, 17.075], [7.07, 5.964, 18.774], [9.51, 2.457, 21.071], [5.457, 9.454, 17.355], [8.107, 0.701, 18.611], [7.534, 3.928, 13.866], [9.181, 7.709, 22.883], [6.788, 5.956, 20.878], [4.498, 4.201, 17.338], [5.67, 4.286, 19.082], [6.784, 9.459, 20.873], [1.877, 5.908, 18.756], [5.651, 0.722, 19.226], [3.165, 2.614, 17.018], [5.66, 7.666, 19.252], [6.788, 2.466, 20.876], [3.308, 5.872, 17.288], [9.644, 4.221, 17.599], [1.536, 5.953, 20.878], [2.786, 2.453, 22.464], [6.74, 7.71, 22.832], [7.029, 9.444, 18.736], [8.21, 4.229, 19.013], [8.036, 9.456, 22.457], [4.256, 9.452, 21.071], [0.122, 0.707, 21.357], [8.037, 2.455, 22.461], [8.195, 7.637, 19.011], [8.036, 5.956, 22.464], [2.785, 5.951, 22.466], [0.121, 7.706, 21.358], [3.93, 7.703, 22.888], [4.449, 0.775, 17.372], [3.934, 4.201, 22.89], [8.525, 9.243, 17.194], [5.37, 7.703, 21.361], [0.352, 7.711, 19.262], [4.259, 5.954, 21.078], [8.956, 0.674, 16.589], [1.488, 7.703, 22.834], [0.125, 4.206, 21.361], [0.387, 4.144, 19.227], [1.537, 9.533, 18.8], [9.181, 0.704, 22.882], [9.508, 9.457, 21.065], [7.401, 0.329, 15.488], [3.929, 0.698, 22.884], [1.539, 2.463, 20.877], [5.893, 6.23, 17.139], [2.911, 4.134, 19.003], [2.866, 7.884, 18.781], [4.421, 7.614, 17.546], [5.375, 4.206, 21.365], [0.46, 5.899, 17.313], [1.779, 2.463, 18.766], [5.055, 4.552, 15.439], [4.261, 2.456, 21.077], [1.534, 9.454, 20.874], [9.184, 4.204, 22.884], [5.37, 0.704, 21.358], [5.683, 2.378, 17.25], [9.694, 7.626, 17.59], [1.492, 4.206, 22.839], [0.448, 0.734, 19.213], [9.509, 5.956, 21.074], [7.43, 8.143, 14.756], [8.467, 5.886, 16.968], [0.723, 8.664, 12.182], [10.062, 6.974, 12.2], [2.926, 0.594, 18.666], [7.262, 10.268, 13.049], [8.04, 9.616, 10.811], [5.262, 9.594, 14.479], [5.092, 6.981, 11.814], [1.738, 1.916, 15.295], [6.867, 5.886, 14.805], [2.008, 9.178, 15.717], [3.621, 5.244, 14.524], [1.314, 9.416, 9.233], [10.072, 9.859, 13.169]]}, "structure_after_r2SCAN": {"cell_angstrom": [10.5, 10.5, 28.0], "elements": "O O Si O O Si O Si Si O O O Si O O O O O O O O O O Si O O O O O Si Si O Si Si O O O O Si O O O O Si Si O Si Si Si O O Si Si O Si O O O Si O O O Si O Si O O Si O O O Si O O Hf O O O Hf O Hf O O O O O O Hf O O Hf O O O O O Hf O Hf O Hf O Hf O Hf Hf O Hf Hf Hf O Hf O O Hf O O Hf O Hf O Hf O O O O O O O O Hf Hf O Hf O O O O Hf O Hf O O O O O O Li O O O O Li Th Th Li Li Li Li", "tags": "101110010000011110111100011001100101111000100010100000101101001000011010121221211211122112111121122211222212222121212122112212211112111222211212111111111111111", "positions_angstrom": [[4.95, 6.815, 13.698], [4.267, 9.809, 8.718], [2.708, 3.085, 10.413], [1.78, 2.794, 11.722], [3.625, 1.747, 10.149], [1.011, 0.326, 6.67], [6.202, 9.382, 6.797], [6.977, 0.088, 11.486], [4.406, 6.244, 7.139], [1.91, 1.123, 5.569], [3.037, 5.492, 7.53], [6.726, 3.792, 5.11], [10.164, 8.204, 6.558], [1.246, 6.491, 9.75], [10.545, 0.459, 15.014], [3.185, 0.154, 15.759], [8.75, 3.799, 11.294], [7.624, 4.59, 7.528], [2.8, 9.807, 10.858], [8.976, 5.815, 13.177], [2.312, 3.851, 14.053], [5.408, 10.404, 11.012], [8.337, 10.475, 7.788], [10.288, 6.881, 9.099], [7.386, 8.302, 8.836], [1.776, 3.65, 9.208], [6.785, 7.349, 11.299], [5.408, 3.419, 7.391], [9.9, 5.67, 8.093], [2.371, 8.643, 11.944], [6.995, 9.526, 14.427], [10.489, 1.35, 7.376], [3.357, 1.663, 6.096], [2.241, 5.893, 10.89], [8.288, 2.269, 6.456], [1.237, 5.398, 12.094], [3.335, 4.648, 10.749], [10.319, 3.51, 13.35], [7.801, 8.068, 10.369], [9.252, 4.658, 5.606], [2.946, 2.609, 7.377], [0.332, 9.541, 5.945], [3.122, 8.849, 13.359], [2.288, 4.052, 7.705], [7.985, 3.82, 6.138], [8.599, 2.178, 9.092], [7.838, 2.851, 10.351], [4.647, 9.438, 7.177], [4.049, 0.109, 10.114], [0.233, 6.815, 5.923], [1.908, 10.267, 7.895], [6.268, 4.406, 8.381], [8.918, 1.454, 7.694], [4.84, 5.424, 5.773], [1.289, 3.925, 12.819], [10.433, 8.205, 8.172], [3.064, 7.213, 11.378], [6.571, 3.76, 9.817], [7.622, 9.087, 7.451], [9.278, 7.234, 10.316], [4.16, 0.255, 6.324], [5.475, 5.844, 8.348], [8.876, 4.233, 12.884], [4.175, 7.852, 6.93], [10.364, 5.351, 6.561], [8.543, 8.26, 6.398], [1.026, 4.237, 6.704], [4.341, 8.214, 14.257], [3.658, 7.913, 15.686], [4.233, 2.712, 5.18], [7.276, 1.651, 11.253], [5.255, 3.833, 5.795], [8.568, 2.459, 16.935], [6.89, 0.533, 22.707], [7.195, 2.268, 18.6], [6.893, 4.033, 22.717], [1.639, 0.531, 22.708], [0.812, 8.841, 16.943], [2.934, 9.274, 22.339], [0.697, 2.513, 16.947], [7.202, 5.792, 18.654], [9.66, 2.281, 20.948], [5.583, 9.279, 17.246], [8.241, 0.53, 18.518], [7.635, 3.81, 13.808], [9.332, 7.533, 22.76], [6.938, 5.78, 20.756], [4.621, 4.023, 17.214], [5.81, 4.123, 18.958], [6.935, 9.283, 20.75], [2.004, 5.736, 18.635], [5.785, 0.554, 19.098], [3.287, 2.439, 16.887], [5.802, 7.486, 19.138], [6.939, 2.289, 20.754], [3.443, 5.708, 17.201], [9.769, 4.042, 17.481], [1.687, 5.777, 20.756], [2.937, 2.277, 22.341], [6.891, 7.534, 22.709], [7.167, 9.274, 18.616], [8.352, 4.065, 18.901], [8.186, 9.28, 22.334], [4.407, 9.276, 20.948], [0.273, 0.531, 21.234], [8.187, 2.279, 22.338], [8.339, 7.455, 18.893], [8.187, 5.78, 22.341], [2.936, 5.775, 22.343], [0.272, 7.53, 21.235], [4.08, 7.527, 22.766], [4.586, 0.6, 17.236], [4.085, 4.025, 22.768], [8.661, 9.08, 17.106], [5.521, 7.527, 21.238], [0.484, 7.543, 19.135], [4.409, 5.777, 20.955], [9.107, 0.503, 16.503], [1.639, 7.527, 22.711], [0.276, 4.03, 21.238], [0.521, 3.962, 19.099], [1.673, 9.362, 18.675], [9.331, 0.527, 22.759], [9.658, 9.281, 20.942], [7.507, 0.182, 15.457], [4.079, 0.522, 22.761], [1.689, 2.287, 20.754], [6.024, 6.079, 17.021], [3.04, 3.954, 18.881], [2.995, 7.723, 18.68], [4.543, 7.445, 17.456], [5.526, 4.029, 21.242], [0.591, 5.724, 17.196], [1.913, 2.287, 18.641], [5.16, 4.402, 15.34], [4.412, 2.28, 20.954], [1.685, 9.278, 20.752], [9.335, 4.028, 22.761], [5.521, 0.527, 21.236], [5.806, 2.21, 17.133], [9.827, 7.454, 17.472], [1.642, 4.03, 22.716], [0.581, 0.562, 19.084], [9.659, 5.78, 20.952], [7.582, 8.043, 14.646], [8.587, 5.715, 16.842], [0.795, 8.614, 12.158], [10.096, 6.938, 12.189], [3.054, 0.414, 18.523], [7.344, 10.24, 13.01], [8.087, 9.649, 10.757], [5.377, 9.437, 14.397], [5.146, 6.886, 11.729], [1.879, 1.77, 15.171], [6.988, 5.772, 14.747], [2.117, 9.034, 15.575], [3.77, 5.133, 14.393], [1.316, 9.423, 9.248], [10.179, 9.82, 13.233]]}, "run_times": ["melt and quench of 2 cells with the learned potential PET-MAD, 64 runs (159 atoms): 2,558 to 6,768 s each on 4 vCPUs (AMD EPYC, Intel Xeon).", "r²SCAN relaxation, 128 runs (159 atoms): 116 to 1,027 s each on 16 vCPUs (AMD EPYC, Intel Xeon).", "HSE06 single point, 4 runs (159 atoms): 545 to 753 s each on 16 vCPUs (Intel Xeon)."]}